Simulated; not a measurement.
{"formula": "Ag3Cu3P2S8", "space_group": "P1", "property": "Pockels effect", "method": {"name": "r²SCAN perturbation theory for χ⁽²⁾, the Raman tensors, the Born charges and the vibrations at Γ, in a clamped cell at 0 K and at low optical frequency", "program": "The DFT code, with our own scripts for combining those by Veithen, Gonze and Ghosez's formula", "known_error": "In our tests on three crystals whose gaps in r²SCAN are under 1.5 eV, CdSe's r was 0.9 times the measured one, GaAs's 1.4 times, and CuCl's had the wrong sign."}, "notes": ["r is in Voigt's notation, with x, y and z along a, b and c. Symmetry gives the entries that aren't listed, and all change sign in the inverted crystal.", "Each largest value is over all polarisations of the light and directions of the field. The field's sense, which isn't given, is the one that makes r positive, and its parts' signs follow that.", "A field E changes the refractive index n by −n³rE/2.", "Copper's filled 3d levels lie too high in r²SCAN, which often makes the gap far too narrow, so the electrons' response may be several times too large.", "The electrons' and the ions' parts are given for the six largest entries only.", "The remaining notes are on the crystal's structure and ground state.", "r²SCAN puts Cu's and Ag's filled d levels too high, so such a compound's gap is typically 0.6 to 1.1 eV too narrow, and can close."], "values": {"largest_r_pm_per_V": 2.41, "largest_n3r_pm_per_V": 52.1, "largest_n3r_over_the_permittivity_along_the_field_pm_per_V": 5.51, "of_the_largest_r": {"light_polarised": "at θ = 78° from z and φ = −5° from x", "field": "at θ = 89° from z and φ = −172° from x", "electrons_part_pm_per_V": 1.65, "ions_part_pm_per_V": 0.76, "clamped_permittivity_along_the_field": 9.47, "vibrations_that_give_most": [{"frequency_cm-1": 174, "part_pm_per_V": 0.26, "kinetic_energy": "44% on S, 32% on Cu and 14% on P"}, {"frequency_cm-1": 301, "part_pm_per_V": 0.24, "kinetic_energy": "88% on S"}, {"frequency_cm-1": 290, "part_pm_per_V": 0.24, "kinetic_energy": "86% on S"}]}, "r_pm_per_V": {"r11": -2.25, "r21": 1.9, "r62": 1.56, "r31": 1.35, "r53": 1.23, "r51": -0.74, "r42": 0.7, "r32": -0.61, "r23": 0.53, "r13": -0.5, "r43": -0.49, "r22": -0.47, "r33": -0.35, "r52": -0.11, "r61": 0.1, "r63": -0.06, "r41": 0.03, "r12": -0.01}, "electrons_parts_pm_per_V": {"r11": -1.46, "r21": 0.96, "r62": 0.92, "r31": 0.66, "r53": 0.62, "r51": -0.72}, "ions_parts_pm_per_V": {"r11": -0.79, "r21": 0.93, "r62": 0.64, "r31": 0.69, "r53": 0.61, "r51": -0.02}, "refractive_indices_for_light_polarised": {"at θ = 29° from z and φ = −95° from x": 2.709, "at θ = 61° from z and φ = 96° from x": 2.721, "at θ = 85° from z and φ = 4° from x": 2.789}}, "structure": {"cell": {"a": 6.261, "b": 6.365, "c": 7.705, "alpha": 89.59, "beta": 89.63, "gamma": 89.48}, "sites": [["Ag", "1a", 0, 0, 0], ["Ag", "1a", 0.0079, 0.474, 0.7398], ["Ag", "1a", 0.4834, 0.2983, 0.4914], ["Cu", "1a", 0.0023, 0.4863, 0.2464], ["Cu", "1a", 0.4877, 0.8577, 0.7512], ["Cu", "1a", 0.494, 0.8416, 0.2468], ["P", "1a", 0.4944, 0.3482, 0.0019], ["P", "1a", 0.9805, 0.974, 0.4919], ["S", "1a", 0.313, 0.9351, 0.4967], ["S", "1a", 0.3624, 0.5026, 0.2161], ["S", "1a", 0.4001, 0.0326, 1.0012], ["S", "1a", 0.4005, 0.5022, 0.7772], ["S", "1a", 0.821, 0.363, 0.0141], ["S", "1a", 0.8521, 0.8471, 0.7159], ["S", "1a", 0.859, 0.8161, 0.278], ["S", "1a", 0.8894, 0.2846, 0.4752]], "relaxed_in": "r²SCAN", "starting_structure": "a calculated one from the Materials Project"}, "ground_state": {"method": "r²SCAN", "program": "dft", "energy_above_hull_meV_per_atom": 6, "magnetic_order": "none"}, "notes_on_the_results": {"notes": ["The electrons' response keeps r²SCAN's own gap, which is about 1.5 eV on its k-mesh, though a mesh can miss the band edges. The cell is clamped, as above its acoustic resonances, so the part that a piezoelectric strain adds is left out.", "The product n³r is largest for about the same light and field as r.", "The ratio of n³r to the clamped permittivity along the field is largest for about the same light and field as r."]}, "run_times": {"this_property": ["r²SCAN DFPT Raman tensors and χ⁽²⁾ with their ground state (16 atoms, 48 k-points, 294-point k-mesh for the density and further k-points of its own for the field's response): 21 min on 16 vCPUs (AMD EPYC).", "r²SCAN DFPT Γ-point phonons, permittivity and Born charges with their ground state (16 atoms, 54 k-points, further k-points of its own for the field's response): 3.4 min on 16 vCPUs (AMD EPYC).", "Together these used 6.4 vCPU-hours."]}}